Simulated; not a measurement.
{"formula": "Ba2Ag3Ga5", "space_group": "Ibam", "property": "electric field gradients and quadrupole couplings", "method": {"name": "r²SCAN", "program": "dft", "known_error": "In our tests on 74 crystals, 83 quadrupole couplings of various elements lay typically 10% from the measured ones, and within 25% four times in five, though small ones can be far off."}, "notes": ["The gradients are for atoms at rest. Vzz is the tensor's principal value of largest size. A coupling is the size of eQVzz/h, for the isotope's tabulated quadrupole moment Q (Stone, IAEA, INDC(NDS)-0833, 2021). A site's number counts its element's sites in the structure's order."], "caution": "Some of these results are doubtful; see the notes after them.", "structure": {"cell": {"a": 11.017, "b": 13.137, "c": 6.395}, "sites": [["Ba", "8j", 0.2422, 0.3747, 0], ["Ag", "4a", 0, 0, 0.25], ["Ag", "8j", 0.1171, 0.6313, 0], ["Ga", "4b", 0.5, 0, 0.25], ["Ga", "8g", 0, 0.2342, 0.25], ["Ga", "8j", 0.1346, 0.1257, 0]], "relaxed_in": "r²SCAN", "starting_structure": "a calculated one from the Alexandria database"}, "values": {"sites": {"Ba": {"Vzz_1e21_V_per_m2": 2.12, "asymmetry": 0.57, "isotope": "137Ba", "quadrupole_coupling_size_MHz": 12.1, "highest_NQR_line_MHz": 6.36}, "Ag1": {"Vzz_1e21_V_per_m2": 3.48, "asymmetry": 0.28}, "Ag2": {"Vzz_1e21_V_per_m2": 3.26, "asymmetry": 0.47}, "Ga1": {"Vzz_1e21_V_per_m2": 0.83, "asymmetry": 0.57, "Vzz_axis": "along c", "isotope": "69Ga", "quadrupole_coupling_size_MHz": 3.43, "highest_NQR_line_MHz": 1.8}, "Ga2": {"Vzz_1e21_V_per_m2": -6.31, "asymmetry": 0.12, "Vzz_axis": "at 45° to its shortest bond (to Ga)", "isotope": "69Ga", "quadrupole_coupling_size_MHz": 26.1, "highest_NQR_line_MHz": 13.1}, "Ga3": {"Vzz_1e21_V_per_m2": 2.0, "asymmetry": 0.2, "Vzz_axis": "at 89° to its shortest bond (to Ga)", "isotope": "69Ga", "quadrupole_coupling_size_MHz": 8.27, "highest_NQR_line_MHz": 4.16}}}, "ground_state": {"method": "r²SCAN", "program": "dft", "energy_above_hull_meV_per_atom": 31, "magnetic_order": "none"}, "notes_on_the_results": {"notes": ["At Ga1, a coarser mesh of k-points changes the gradient by 20%.", "By Löwdin's projections, Ga1's p orbital along the axis of Vzz holds 0.70 electrons, and the two across it 0.75 each on average; Ga2's p orbital along the axis of Vzz holds 0.79 electrons, and the two across it 0.70 each on average; Ga3's p orbital along the axis of Vzz holds 0.78 electrons, and the two across it 0.77 each on average. These counts move charge from anions to cations, so they compare only between sites with like neighbours, and to about 0.03 electron. In our tests an imbalance of under 0.2 electron followed the gradient poorly.", "At Ba, Ag1 and Ag2, a coarser mesh of k-points may change the gradient by up to a quarter, or by 0.04 × 10²¹ V/m² where it is small."]}, "run_times": {"this_property": ["r²SCAN single point with electric field gradients, 2 runs (20 atoms): 45 s (256 k-points) and 63 s (432 k-points) on 16 vCPUs (Intel Xeon).", "r²SCAN single point (20 atoms, 256 k-points): 60 s on 16 vCPUs (Intel Xeon).", "Together these used 45 vCPU-minutes."]}}